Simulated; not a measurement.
{"formula": "AgGaS2", "space_group": "I-42d", "property": "sound speeds, the Debye temperature, and rough estimates of the thermal conductivity", "method": {"name": "Christoffel's equation for sound, starting from the crystal as relaxed in r²SCAN", "program": "dft", "run_in": "r²SCAN", "by_quantity": ["Debye temperature, longitudinal speed of sound, transverse speed of sound: r²SCAN, from the elastic constants"], "in_general": "The elastic constants, from strained cells in the ground state's own method, give the speeds and the Debye temperature. Cahill's model gives the conductivity of a glass, and Slack's formula a rough one for the crystal, with no scattering calculated and the anharmonicity guessed from Poisson's ratio. In our test on 51 measured crystals, with r²SCAN's elastic constants, Slack's was typically off by a factor of 2.6, either way. The ground state's own program gives the stresses. Our own scripts fit the elastic constants to them, and apply the published formulas."}, "values": {"longitudinal_sound_speed_of_a_polycrystal_in_km/s": 4.52, "shear_sound_speed_of_a_polycrystal_in_km/s": 2.08, "Debye_mean_of_the_sound_speeds_in_km/s": 2.33, "highest_sound_speed_in_any_direction_in_km/s": 4.82, "lowest_sound_speed_in_any_direction_in_km/s": 1.64, "acoustic_impedance_of_a_polycrystal_in_MRayl": 21.1, "Debye_temperature_from_the_elastic_constants_in_K": 249, "least_lattice_thermal_conductivity_at_300_K_by_Cahill's_model_in_W/(m_K)": 0.59, "lattice_thermal_conductivity_at_300_K_by_Slack's_formula_in_W/(m_K)": 1.2}, "structure": {"cell": {"a": 5.758, "c": 10.384}, "sites": [["Ag", "4a", 0, 0, 0], ["Ga", "4b", 0, 0, 0.5], ["S", "8d", 0.2894, 0.25, 0.125]], "relaxed_in": "r²SCAN", "starting_structure": "a measured one from the Crystallography Open Database"}, "notes_on_the_results": {"notes": ["Sound, from the elastic constants by the DFT code's r²SCAN: in a polycrystal 4.52 km/s lengthwise and 2.08 in shear, from a bulk modulus of 68.4 GPa, a shear modulus of 20.2 GPa and a density of 4.66 g/cm³. Its acoustic impedance is 21.1 MRayl.", "The three waves' speeds in km/s are 4.40, 2.66 and 2.27 along a; 4.12, 2.27 and 2.27 along c. Over all directions they range from 1.64 to 4.82.", "Debye temperature: 249 K, from a mean speed of 2.33 km/s, which is over the single crystal's directions and weights the slowest waves most.", "Cahill's model gives 0.59 W/(m K) at 300 K for the conductivity that its lattice would have as a glass, which is roughly the least that it could have.", "Slack's formula gives 1.2 W/(m K) at 300 K, for 8 atoms in the primitive cell and a Grüneisen parameter of 2.27, which is only guessed from Poisson's ratio, 0.37. No scattering of phonons was calculated."]}, "run_times": {"this_calculation": ["r²SCAN relaxation in a fixed cell for the elastic constants, 2 runs (8 atoms, 5×5×5 k-mesh): 66 s (6 steps) and 94 s (7 steps) on 16 vCPUs (Intel Xeon).", "r²SCAN relaxation in a fixed cell for the elastic constants, 3 runs (8 atoms, 5×5×5 k-mesh): from 37 s (2 steps) to 2.0 min (6 steps) on 4 vCPUs (Intel Xeon), summing to 4.6 min.", "Together these used 61 vCPU-minutes."]}}